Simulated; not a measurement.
{"formula": "SrZn2WN4", "space_group": "I-42m", "property": "relaxed structure and formation energy", "method": {"name": "r²SCAN", "program": "dft", "known_error": "On compounds other than oxides and halides in our tests, it missed measured formation enthalpies by 0.06 eV per atom and volumes by 1.6% on average. Its competing phases and elements may have used any of our builds. Put on one zero, their energies agreed within 0.13 meV per atom in nine of ten, but about one magnetic run in fifty ended in another state."}, "notes": ["A learned potential took the relaxation's first steps, and DFT finished it. No distortion of lower symmetry was looked for, except any that an order of spins or orbitals brings, so the crystal may be unstable against one.", "The values with spin–orbit coupling rest on a further run, with no atom moved. All the others leave it out.", "The hull is built from a list of measured and predicted phases of these elements, in the same method. Most of those were relaxed by a learned potential and then loosely by DFT, which in a few left the potential's cell as it was.", "In our tests the cohesive energies of 22 transition metals missed by 0.4 eV per atom on average, and a compound carries its elements' errors in proportion.", "The formation energy is relative to fcc Sr (ferromagnetic in r²SCAN, unlike the real metal; the moments lower that metal by about 8 meV per Sr atom), hcp Zn, bcc W and N₂ molecules.", "Our list of phases has no other structure of this formula, so none was compared.", "The gap in r²SCAN is typically 20 to 30% too narrow, by our tests."], "values": {"formation_energy_eV_per_atom": -0.636, "energy_above_hull_meV_per_atom": 65, "cohesive_energy_eV_per_atom": 4.62, "band_gap_eV": 2.1, "gap_is_direct": false, "least_direct_gap_eV": 2.38, "density_g_per_cm3": 7.02, "volume_Å3_per_atom": 13.55, "magnetic_order": "none", "formation_energy_with_spin_orbit_eV_per_atom": -0.63, "band_gap_with_spin_orbit_eV": 2.1, "least_direct_gap_with_spin_orbit_eV": 2.37, "dimensions_of_bonding": 3, "is_polar": false, "nearest_neighbours_Å": {"W–N": 1.87, "Zn–N": 2.08, "Sr–N": 2.52}, "neighbours": {"Sr": "8 N (4 at 2.52 and 4 at 3.09 Å) [distorted SrN₈ triangular dodecahedron]", "Zn": "4 N at 2.08 Å [ZnN₄, with angles of 98 and 135°]", "W": "4 N at 1.87 Å [WN₄ tetrahedron]", "N": "1 W at 1.87 Å, 2 Zn at 2.08 Å and 2 Sr at 2.52 and 3.09 Å"}, "shortest_distances_of_other_pairs_Å": {"Sr–Zn": 3.28, "Zn–W": 3.28, "Sr–W": 3.78, "Zn–Zn": 3.78}, "lowest_mixture_of_other_formulas": [{"formula": "Zn3WN4", "space_group": "Pmn2_1", "share_of_atoms": 0.5, "formation_energy_eV_per_atom": -0.42, "structure_is_from": "the Materials Project"}, {"formula": "Sr2ZnWN4", "space_group": "P2_1/m", "share_of_atoms": 0.5, "formation_energy_eV_per_atom": -0.981, "structure_is_from": "our own calculations"}], "energy_above_that_mixture_meV_per_atom": 65}, "structure": {"cell": {"a": 5.345, "c": 7.589}, "sites": [["Sr", "2a", 0, 0, 0], ["Zn", "4d", 0, 0.5, 0.25], ["W", "2b", 0, 0, 0.5], ["N", "8i", 0.1998, 0.1998, 0.3548]], "relaxed_in": "r²SCAN", "before_relaxation": {"source": "a calculated one from the Alexandria database", "space_group": "I-42m", "cell": {"a": 5.357, "c": 7.866}, "sites": [["Sr", "2a", 0, 0, 0], ["Zn", "4d", 0, 0.5, 0.25], ["W", "2b", 0, 0, 0.5], ["N", "8i", 0.2015, 0.2015, 0.3585]]}}, "notes_on_the_results": {"notes": ["Through its 8 N, Sr shares edges with 8 Zn and 2 W, and corners with 8 Sr and 4 W. Through its 4 N, Zn shares edges with 4 Sr, and corners with 4 Zn (Zn–N–Zn 130°) and 4 W. Through its 4 N, W shares edges with 2 Sr, and corners with 4 Sr and 8 Zn.", "No moments survive from a start with parallel spins.", "The band gap is indirect, from the zone-boundary point k = (0.5, 0.5, 0) to the zone-boundary point k = (0, 0, 1). The least direct gap lies at the zone-boundary point k = (0, 0, 1). Here k is in the reciprocal axes of the conventional cell."]}, "run_times": {"relaxation_and_ground_state": ["The learned potential PET-MAD, first guess at the structure, which DFT may not use (8 atoms): 16 s on 4 vCPUs (AMD EPYC).", "r²SCAN single point, 3 runs (8 atoms): from 6 s (75 k-points) to 9 s (7×7×7 k-mesh) on 4 vCPUs (AMD EPYC), summing to 22 s.", "r²SCAN relaxation (8 atoms, 75 k-points, 5 steps): 9 s on 4 vCPUs (AMD EPYC).", "r²SCAN single point with band energies, 2 runs (8 atoms, 75 k-points): 6 s (bands at 7 k-points) and 11 s (bands at 61 k-points) on 4 vCPUs (AMD EPYC).", "r²SCAN+SOC single point with band energies (8 atoms, 75 k-points, bands at 9 k-points): 14 s on 4 vCPUs (AMD EPYC).", "Together these used 5.2 vCPU-minutes."]}}